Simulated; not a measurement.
{"material": "amorphous SiO₂/largely crystalline HfO₂ with an oxide layer of Ge, at 10.9×10¹⁴ cations/cm²", "family": "thinner and thicker dipole layers between amorphous silica and largely crystalline hafnia", "design": {"dopant": "Ge", "codopant": null, "share": 50, "cations": 12}, "added_cations_1e14_per_cm2": {"Ge": 10.88}, "method": "Learned potentials made this structure. NEP89 quenched the two films, and PET-MAD relaxed them, and then, with every mass set to 25 u, melted the middle of the stack at 5000 K, held it at 3200 K for 4.5 ps, cooled it to 1400 K in 9 ps and then to 100 K, and relaxed it. r²SCAN at 500 eV (PAW, Γ point, dipole correction) then relaxed it for up to 12 steps, towards 0.12 eV/Å. Atoms tagged 0 stayed where the potentials put them, and those tagged 2 moved as one body. The undoped stacks' and crystalline oxides' values were calculated beforehand in the DFT code, with the same PAW files. A threshold shift is the vacuum step of a blank, which is the same stack with a layer of HfO₂, less this stack's. The blank's layer has as many cations as this one. What HSE06 adds to the blank is taken from a blank with eight. No cell was tested for whether bonds still join the silica to the hafnia.", "check_against_measurements": "At this dose the method failed its check. With La, Al and Y, mean shifts from the blank were 0.37 V off, where predicting no shift gives 0.29, though the three came out in the measured order. From the stack with no layer, which wasn't the check's zero, they were 0.20 V off. The measured values were interpolated or scaled from other doses, and the other elements and quantities are unchecked at this one. No measured shift was compared for Ge.", "limits": "There is no silicon channel, gate metal or fixed charge, and the layer was put at the interface by hand. The potentials have no explicit long-range electrostatics. PET-MAD's energies favour large dipoles more than r²SCAN's do, so it probably exaggerates differences between layers. The slab's free faces can set its gap. The melt's height is fixed by an assumed volume for each oxide, which the added thickness mostly repeats.", "note": "This is one small glass. Its step scatters from glass to glass by 0.6 to 1.2 V, depending on the layer, so only the mean of many is a prediction. A state's shares are as the DFT code divides it among the atoms, and another division would give other shares.", "zero_of_the_shifts": "The blank only adds HfO₂ to HfO₂, which should shift nothing, yet its vacuum step lies 0.41 ± 0.05 V from that of the stack with no layer, for an unknown cause. So the zero of these shifts is unsure by about that much, and those from the blank were mostly more negative than the measured ones. This layer's mean shift is negative from the blank and positive from the stack with no layer, so the calculation doesn't show which way it moves a threshold.", "threshold_shift_of_all_cells_V": {"mean": -0.323, "standard_error": 0.074, "cells": 127, "mean_from_the_stack_with_no_layer": 0.088}, "r2SCAN": {"vacuum_step_hafnia_less_silica_eV": -1.829, "slab_gap_eV": 3.602, "highest_filled_state_shares": {"Si": 0.0, "O": 0.96, "Hf": 0.03, "Ge": 0.01}, "lowest_empty_state_shares": {"Si": 0.0, "O": 0.55, "Hf": 0.06, "Ge": 0.39}, "threshold_shift_V": 0.007, "largest_force_left_eV_per_angstrom": 0.084, "dopants": {"Ge": {"effective_coordination_number": 4.15, "oxygen_bond_angstrom": 1.784, "share_of_its_oxygens_on_Si": 0.11, "share_of_its_oxygens_on_Hf": 0.59}}, "Si_O_Si_bridges": 46, "oxygens_on_one_Si": 4, "O_O_bonds": 0}, "structure_from_the_learned_potentials": {"cell_angstrom": [10.5, 10.5, 30.0], "elements": "Si Si Si O O O O O Si O O O O O O O O O Si O Si O O O Si O O O O O Si O Si O O Si Si O Si Si Si O O O Si O O O Si O O Si O Si Si O O O O O O O O Si O O O Si Si O Si Si Hf O O Hf Hf O Hf O O O O O O Hf O Hf O Hf Hf O O Hf Hf O O O O Hf O O Hf O O O O Hf Hf Hf O Hf O O O O O Hf O O O O O Hf O Hf Hf O Hf O O O Hf O Hf O O O O O Hf O O O O O O Ge O Ge Ge O O O O O O Ge Ge O O O Ge O O O O Ge O O O O Ge Ge O Ge O O Ge Ge", "tags": "101000110010010110110100101010110101100011110110011011010001100101011000122122212221121222221212122211121121112211112121112121221111222221211121111111111111111111111111111111111111", "positions_angstrom": [[4.121, 8.171, 11.998], [5.356, 6.507, 5.663], [5.57, 1.528, 8.987], [4.18, 5.397, 5.502], [1.628, 4.806, 5.431], [1.114, 8.47, 7.597], [4.752, 2.347, 10.106], [4.688, 4.016, 12.232], [8.049, 5.33, 5.875], [6.78, 2.412, 8.328], [0.836, 1.988, 16.432], [6.089, 2.103, 5.811], [2.906, 4.525, 7.726], [3.18, 1.872, 12.221], [0.042, 10.028, 5.799], [8.731, 3.216, 11.371], [3.426, 8.464, 13.385], [6.75, 5.894, 5.07], [2.878, 5.606, 8.935], [5.689, 8.112, 9.479], [1.043, 8.726, 6.005], [2.964, 8.253, 10.862], [2.514, 9.02, 5.446], [9.442, 9.755, 8.131], [0.383, 1.766, 9.318], [4.476, 9.098, 7.349], [1.668, 10.182, 12.185], [7.927, 3.803, 6.384], [10.496, 9.572, 16.664], [8.487, 1.21, 6.58], [9.644, 4.2, 10.476], [1.768, 1.364, 10.077], [0.017, 8.71, 8.755], [10.373, 5.128, 11.578], [3.513, 2.834, 5.79], [1.79, 1.237, 11.713], [9.437, 1.794, 11.717], [0.571, 7.324, 5.345], [4.574, 1.642, 6.163], [4.758, 7.742, 8.183], [4.595, 2.484, 11.706], [9.667, 1.101, 10.241], [6.24, 0.169, 9.635], [5.872, 1.704, 12.251], [0.358, 5.767, 5.784], [0.197, 3.36, 9.55], [0.72, 9.328, 10.02], [5.62, 6.753, 7.246], [9.351, 6.058, 8.31], [1.522, 5.904, 9.788], [8.785, 5.033, 9.409], [4.083, 9.208, 5.769], [3.976, 5.13, 10.022], [1.173, 6.037, 11.389], [9.804, 0.37, 7.003], [9.686, 7.394, 9.136], [4.896, 7.964, 5.044], [0.142, 5.61, 7.404], [4.504, 1.344, 7.767], [4.696, 3.047, 19.514], [2.472, 5.481, 12.19], [0.369, 1.413, 7.707], [4.37, 0.25, 5.345], [3.998, 5.331, 11.628], [9.456, 5.36, 5.048], [0.78, 7.529, 11.92], [3.315, 7.041, 8.35], [1.516, 8.84, 11.31], [6.216, 9.289, 10.498], [8.207, 6.273, 7.196], [3.06, 4.377, 6.103], [7.349, 2.369, 6.792], [4.524, 9.403, 17.81], [9.918, 5.171, 24.9], [6.421, 7.978, 24.955], [10.068, 7.321, 19.657], [1.172, 9.129, 24.524], [9.92, 10.421, 24.901], [8.169, 3.879, 24.529], [6.624, 2.619, 17.626], [1.17, 7.66, 23.134], [1.168, 5.135, 22.942], [2.919, 5.172, 24.895], [1.813, 4.655, 16.603], [7.844, 8.298, 16.401], [2.92, 1.296, 23.425], [3.833, 8.724, 19.701], [8.172, 9.128, 24.528], [6.417, 2.729, 24.956], [6.419, 1.292, 23.431], [1.169, 3.88, 24.523], [8.167, 2.408, 23.142], [2.922, 3.87, 21.342], [2.921, 6.546, 23.425], [8.189, 4.772, 20.905], [4.678, 10.385, 22.943], [1.35, 8.367, 19.835], [2.921, 7.982, 24.951], [4.675, 5.136, 22.944], [4.67, 3.879, 24.526], [9.822, 3.77, 18.026], [7.871, 5.752, 19.107], [1.003, 10.217, 20.768], [8.17, 7.658, 23.139], [10.198, 3.796, 20.961], [2.894, 7.177, 17.946], [8.169, 5.132, 22.945], [4.693, 10.059, 20.921], [5.225, 4.214, 17.517], [6.254, 7.212, 15.994], [4.672, 7.66, 23.137], [9.918, 1.293, 23.428], [3.414, 6.525, 21.178], [8.201, 3.167, 19.72], [6.402, 3.666, 21.225], [1.325, 5.849, 19.792], [8.169, 10.383, 22.946], [6.541, 2.112, 19.758], [6.419, 5.17, 24.902], [9.983, 1.098, 21.295], [4.415, 8.449, 15.964], [6.48, 6.273, 21.123], [1.168, 10.385, 22.941], [8.126, 9.917, 20.792], [9.923, 7.981, 24.952], [3.125, 1.942, 18.773], [4.673, 9.129, 24.526], [1.168, 2.408, 23.134], [9.976, 2.211, 19.533], [6.32, 8.831, 20.719], [6.387, 0.843, 21.334], [9.581, 6.324, 21.274], [6.421, 6.543, 23.429], [4.67, 2.41, 23.136], [9.919, 6.544, 23.427], [6.42, 10.419, 24.904], [2.921, 10.422, 24.894], [6.569, 2.218, 14.922], [2.918, 2.732, 24.949], [5.864, 7.822, 18.123], [4.694, 4.738, 20.859], [2.884, 0.646, 21.095], [9.92, 2.731, 24.953], [1.504, 3.014, 19.391], [0.674, 0.613, 19.02], [9.069, 9.062, 14.066], [7.522, 8.903, 11.462], [1.287, 0.27, 16.595], [9.897, 6.585, 17.766], [1.37, 4.34, 20.74], [8.792, 5.298, 17.337], [5.766, 0.055, 16.815], [6.542, 10.101, 13.98], [3.744, 2.928, 17.216], [8.514, 1.088, 12.821], [9.893, 9.024, 21.069], [2.127, 10.168, 15.131], [0.354, 3.701, 16.548], [2.748, 6.11, 16.54], [4.924, 5.467, 18.996], [4.457, 5.659, 16.208], [8.162, 0.749, 19.335], [2.929, 8.634, 14.993], [6.68, 7.428, 14.056], [7.068, 5.427, 16.678], [9.546, 4.591, 15.762], [4.794, 6.697, 11.987], [2.701, 7.202, 19.721], [8.445, 0.663, 16.14], [4.881, 0.561, 19.175], [5.092, 9.4, 11.662], [2.028, 7.178, 15.359], [6.846, 1.324, 16.426], [8.95, 9.49, 15.802], [2.775, 0.162, 17.619], [6.76, 7.314, 19.612], [0.461, 1.984, 12.314], [8.26, 8.285, 19.423], [7.49, 8.78, 13.271], [6.91, 1.236, 13.516]]}, "structure_after_r2SCAN": {"cell_angstrom": [10.5, 10.5, 30.0], "elements": "Si Si Si O O O O O Si O O O O O O O O O Si O Si O O O Si O O O O O Si O Si O O Si Si O Si Si Si O O O Si O O O Si O O Si O Si Si O O O O O O O O Si O O O Si Si O Si Si Hf O O Hf Hf O Hf O O O O O O Hf O Hf O Hf Hf O O Hf Hf O O O O Hf O O Hf O O O O Hf Hf Hf O Hf O O O O O Hf O O O O O Hf O Hf Hf O Hf O O O Hf O Hf O O O O O Hf O O O O O O Ge O Ge Ge O O O O O O Ge Ge O O O Ge O O O O Ge O O O O Ge Ge O Ge O O Ge Ge", "tags": "101000110010010110110100101010110101100011110110011011010001100101011000122122212221121222221212122211121121112211112121112121221111222221211121111111111111111111111111111111111111", "positions_angstrom": [[4.197, 8.117, 11.956], [5.356, 6.507, 5.663], [5.59, 1.497, 8.981], [4.18, 5.397, 5.502], [1.628, 4.806, 5.431], [1.114, 8.47, 7.597], [4.796, 2.272, 10.144], [4.756, 3.98, 12.212], [8.049, 5.33, 5.875], [6.78, 2.412, 8.328], [1.188, 1.719, 16.463], [6.089, 2.103, 5.811], [2.906, 4.525, 7.726], [3.17, 1.884, 12.222], [0.042, 10.028, 5.799], [8.763, 3.194, 11.378], [3.527, 8.324, 13.368], [6.75, 5.894, 5.07], [2.896, 5.598, 8.932], [5.703, 8.093, 9.468], [1.043, 8.726, 6.005], [3.015, 8.232, 10.85], [2.514, 9.02, 5.446], [9.442, 9.755, 8.131], [0.399, 1.756, 9.314], [4.476, 9.098, 7.349], [1.737, 10.144, 12.185], [7.927, 3.803, 6.384], [10.736, 9.316, 16.626], [8.487, 1.21, 6.58], [9.677, 4.187, 10.491], [1.778, 1.328, 10.071], [0.017, 8.71, 8.755], [10.431, 5.086, 11.602], [3.513, 2.834, 5.79], [1.807, 1.198, 11.706], [9.447, 1.756, 11.699], [0.571, 7.324, 5.345], [4.574, 1.642, 6.163], [4.758, 7.742, 8.183], [4.618, 2.434, 11.736], [9.677, 1.086, 10.216], [6.283, 0.139, 9.616], [5.833, 1.622, 12.364], [0.358, 5.767, 5.784], [0.228, 3.348, 9.565], [0.734, 9.283, 10.037], [5.62, 6.753, 7.246], [9.351, 6.058, 8.31], [1.548, 5.888, 9.797], [8.821, 5.028, 9.427], [4.083, 9.208, 5.769], [4.007, 5.088, 9.99], [1.23, 5.999, 11.403], [9.804, 0.37, 7.003], [9.679, 7.397, 9.129], [4.896, 7.964, 5.044], [0.142, 5.61, 7.404], [4.504, 1.344, 7.767], [4.975, 2.688, 19.596], [2.55, 5.446, 12.171], [0.369, 1.413, 7.707], [4.37, 0.25, 5.345], [4.07, 5.289, 11.591], [9.456, 5.36, 5.048], [0.848, 7.49, 11.941], [3.315, 7.041, 8.35], [1.563, 8.802, 11.311], [6.267, 9.254, 10.48], [8.207, 6.273, 7.196], [3.06, 4.377, 6.103], [7.349, 2.369, 6.792], [4.815, 9.067, 17.835], [10.232, 4.848, 24.918], [6.735, 7.655, 24.973], [10.418, 7.024, 19.696], [1.485, 8.806, 24.542], [10.234, 10.098, 24.919], [8.482, 3.556, 24.547], [6.905, 2.319, 17.672], [1.484, 7.337, 23.152], [1.482, 4.812, 22.96], [3.232, 4.849, 24.914], [2.135, 4.378, 16.762], [8.14, 8.037, 16.365], [3.234, 0.973, 23.444], [4.186, 8.374, 19.74], [8.485, 8.806, 24.547], [6.73, 2.406, 24.974], [6.732, 0.97, 23.449], [1.483, 3.557, 24.542], [8.481, 2.085, 23.16], [3.212, 3.546, 21.391], [3.234, 6.223, 23.444], [8.489, 4.458, 20.916], [4.992, 10.062, 22.961], [1.705, 8.063, 19.91], [3.234, 7.659, 24.969], [4.989, 4.813, 22.962], [4.984, 3.556, 24.544], [10.11, 3.462, 18.048], [8.114, 5.392, 19.101], [1.314, 9.919, 20.784], [8.484, 7.336, 23.158], [10.509, 3.494, 20.98], [3.197, 6.936, 17.954], [8.482, 4.809, 22.964], [5.019, 9.738, 20.94], [5.497, 3.917, 17.515], [6.571, 6.937, 15.965], [4.986, 7.337, 23.156], [10.231, 0.97, 23.446], [3.718, 6.196, 21.213], [8.516, 2.83, 19.77], [6.707, 3.354, 21.244], [1.651, 5.542, 19.798], [8.483, 10.06, 22.964], [6.841, 1.797, 19.786], [6.733, 4.847, 24.921], [10.309, 0.791, 21.307], [4.701, 8.152, 15.956], [6.782, 5.954, 21.128], [1.482, 10.062, 22.96], [8.434, 9.592, 20.8], [10.236, 7.658, 24.97], [3.434, 1.6, 18.814], [4.987, 8.806, 24.544], [1.481, 2.085, 23.153], [10.282, 1.915, 19.551], [6.637, 8.508, 20.727], [6.704, 0.518, 21.358], [9.889, 6.01, 21.277], [6.735, 6.22, 23.448], [4.984, 2.087, 23.154], [10.233, 6.221, 23.446], [6.734, 10.096, 24.923], [3.235, 10.099, 24.912], [6.709, 1.983, 15.006], [3.231, 2.409, 24.968], [6.184, 7.491, 18.116], [4.978, 4.392, 20.89], [3.2, 0.321, 21.097], [10.234, 2.408, 24.971], [1.817, 2.703, 19.415], [0.975, 0.296, 19.014], [9.224, 8.94, 13.99], [7.578, 8.826, 11.422], [1.561, -0.014, 16.668], [10.189, 6.291, 17.818], [1.68, 4.029, 20.752], [9.097, 5.016, 17.338], [6.062, -0.28, 16.839], [6.645, 9.928, 13.952], [4.067, 2.583, 17.262], [8.516, 1.005, 12.763], [10.213, 8.719, 21.069], [2.408, 9.904, 15.209], [0.683, 3.423, 16.604], [3.043, 5.838, 16.571], [5.111, 5.124, 19.009], [4.736, 5.351, 16.223], [8.453, 0.415, 19.348], [3.192, 8.37, 15.021], [6.906, 7.243, 14.018], [7.392, 5.157, 16.644], [9.915, 4.329, 15.783], [4.888, 6.651, 11.908], [3.041, 6.882, 19.742], [8.694, 0.431, 16.12], [5.198, 0.222, 19.194], [5.149, 9.367, 11.649], [2.329, 6.881, 15.366], [7.088, 1.034, 16.452], [9.196, 9.269, 15.75], [3.071, -0.183, 17.67], [7.082, 6.99, 19.61], [0.466, 1.916, 12.307], [8.584, 7.948, 19.46], [7.627, 8.644, 13.229], [6.946, 1.085, 13.526]]}, "run_times": ["melt and quench of 2 cells with the learned potential PET-MAD, 64 runs (180 atoms): 3,212 to 9,440 s each on 4 vCPUs (AMD EPYC, Intel Xeon).", "r²SCAN relaxation, 128 runs (180 atoms): 86 to 940 s each on 16 vCPUs (AMD EPYC, Intel Xeon).", "HSE06 single point, 4 runs (180 atoms): 495 to 1,134 s each on 16 vCPUs (AMD EPYC)."]}